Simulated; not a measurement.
{"property": "binding of a point defect to a dislocation", "host": "GaP", "host_structure": "zinc-blende", "dislocation": "30° Shockley partial", "burgers_vector": "1/6⟨112⟩, 2.23 Å long", "line": "⟨110⟩", "glide_plane": "{111}", "core": "P core", "form": "glide set, with its core atoms paired along the line", "defect": "interstitial Li", "series": ["Interstitials at the 30° Shockley partial (P core) in GaP, by defect", "Interstitial Li at the dislocations of GaP, by dislocation"], "definition": "The defect's energy in the perfect crystal less that at its best place found at the core, each over the same cell without it, so that a positive value means attraction. The defect is defined by the atoms added and removed, and may take any shape. The main value has the Fermi level at the middle of each method's own gap, and on each side the charge that HSE06 makes stable there, among those found. The cores' own bands keep their filling.", "cell": "A periodic cell of 576 atoms, 15.4 Å long along the line, has two straight dislocations of opposite sign, joined by a ribbon of intrinsic stacking fault. Each lies 19 Å from the nearest other, and the cell was strained to cancel its mean stress, except along the line. The two cores are chemically unlike, and can carry opposite charges, which shifts each one's electrostatic potential. One dislocation takes the defect.", "method": "Plane-wave PAW DFT in our DFT code, at 0 K, with no vibrations or spin–orbit coupling. Every run has a cutoff of 330 eV (the middle of its fade, and below the program's default for many elements) and Gaussian smearing of 0.01 eV. r²SCAN relaxed the structures, at its own lattice. The values in HSE06 and a dielectric-dependent r²SCAN hybrid (10.7% exact exchange, which is 1/ε∞ in r²SCAN) are single points on those. Each supercell's energy follows our DFT code's search for lower electronic states, magnetic ones included. The reference is a perfect supercell of 576 atoms with the same length along the line. Forces are under 0.02 eV/Å, at the k-point (¼, ¼, ¼). Charged cells have Kumagai and Oba's correction, with r²SCAN's static permittivity (a mean of 11.4), and the two cells are aligned by the potential at the atoms farthest from the cores. A charge counts only where our own test finds its carriers bound to the defect, and not spread through the cell or along a core. A carrier that only a hybrid's own relaxation would trap is missed.", "search": "At the core the learned potential PET-MAD made 96 relaxations, from unlike hollows and other places and from random leaps. At each charge of the main search another learned potential relaxed 76 starts. In 184 more in all, the interstitial had changed places with a near atom. DFT relaxed 29 structures: the lowest of those, and at other charges its own lowest, and some for their likeness to the crystal's best. The perfect crystal was searched likewise, with 9 in DFT.", "known_errors": "This kind of calculation missed its small check against measurements. In Si, r²SCAN binds neutral O 44% and neutral B 90% more strongly than measured, and neutral Au 53% more weakly, though measurements average over sites. A weaker check of sites, mostly against images of nitride alloys, passed with 9 of 10: in eight cases in GaN, AlN and diamond (four from one experiment) r²SCAN puts the solute on the observed side of the core, as its size alone would, and in GaN it picks the dislocation that gathers more Al, but not the one that gathers more Mg. Binding energies in other hosts, and the charge levels, are unchecked. In 15 repeats, a cell with 1.8 times the atoms changed r²SCAN's binding by 0.025 eV (3%) on average, and by up to 0.08 eV (20%) for a charged dopant in GaAs. In 5, a longer line changed it by 0.016 eV (1%) on average. In 29 random cases, two searches from different seeds, one twice as wide and neither with exchanges of atoms, gave main values within 0.05 eV in 25. For a vacancy and an interstitial in SiC they differed by 0.6 and 0.7 eV (19 and 66%). In 6 cases the energy at some charge differed by over 0.1 eV, so the other charges and the levels are less sure. On 67 bindings in 14 semiconductors, r²SCAN in VASP differed by 0.024 eV (2%) on average, and at most by 0.18 eV (43%), for Cu in InP. That leaves out five in which VASP ended in another spin state, and those in which it gave no value. In 58 tests of r²SCAN, PBEsol and RPBE on small cells, these settings gave forces within 0.5% of those at 600 eV with the default cores.", "doubts": ["A charged defect's binding here includes the electrostatic potential of a charged line, which depends on the distance to the other core, and in a real crystal on its screening."], "charge": {"at_the_core": -1, "in_the_perfect_crystal": 1}, "binding_energy_eV": {"r²SCAN": 0.98, "HSE06": 0.69, "dielectric-dependent r²SCAN hybrid": 0.92}, "agreement": "All find attraction. They span 0.29 eV, or 34% of their mean size.", "second_code": {"about": "r²SCAN single points on the same structures and k-points, in VASP at 520 eV with its own PAW files and from the same starting moments, with the charge +1 on both sides.", "binding_eV": {"VASP": -0.05, "our DFT code": -0.04}}, "by_charge": {"+3": {"r²SCAN at the core": "changes the other dislocation's bonds, probably by passing carriers to it", "r²SCAN in the perfect crystal": "leaves holes in a band"}, "+1": {"r²SCAN at the core": "4 P + 6 Ga at 2.40–2.91 Å, 0.0 μB", "r²SCAN in the perfect crystal": "4 P + 6 Ga at 2.39–2.79 Å, 0.0 μB", "binding_eV": {"r²SCAN": -0.04, "HSE06": -0.05}}, "0": {"r²SCAN at the core": "4 P + 4 Ga at 2.42–2.90 Å, 1.0 μB", "r²SCAN in the perfect crystal": "leaves electrons in a band"}, "−1": {"r²SCAN at the core": "4 P + 5 Ga at 2.49–3.08 Å, 0.0 μB", "r²SCAN in the perfect crystal": "3 P + 4 Ga at 2.35–2.76 Å, 0.0 μB, and metastable, as freeing carriers to a band gains 0.60 eV"}, "−2": {"r²SCAN at the core": "4 P + 3 Ga at 2.44–2.88 Å, 1.0 μB, but not stable while the clean core is neutral, so the core itself may hold these carriers", "r²SCAN in the perfect crystal": "not calculated"}, "−3": {"r²SCAN at the core": "4 P + 4 Ga at 2.43–2.94 Å, 0.0 μB, but not stable while the clean core is neutral, so the core itself may hold these carriers", "r²SCAN in the perfect crystal": "not calculated"}}, "charge_levels": {"about": "Transitions between the charges that count, in eV above the perfect crystal's valence edge, so with no shallow, hydrogen-like ones. HSE06 has only the charges that r²SCAN makes stable, or nearly so, in or near its gap, at the core or in the crystal. The core's are given only within the window in which the clean core stays neutral, as judged by the clean array's bands and by opening a bond to trap two carriers.", "r²SCAN": {"crystal's_gap": 1.85, "in_the_perfect_crystal": "none found", "window": [0.29, 1.0], "at_the_core": {"+1/−1": 0.41}, "binding_eV_with_the_Fermi_level_at_the_window's_ends": [-0.04, 1.13]}, "HSE06": {"crystal's_gap": 2.23, "in_the_perfect_crystal": "none found", "window": [0.36, 1.34], "at_the_core": {"+1/−1": 0.75}, "binding_eV_with_the_Fermi_level_at_the_window's_ends": [-0.05, 1.13]}}, "by_place": {"about": "r²SCAN's binding at each unlike place that it relaxed, with the charge +1 there and in the perfect crystal.", "columns": ["x from the core's middle (Å)", "y", "the clean site's volume (% over the crystal's)", "nearest atoms", "binding (eV)"], "rows": [[-1.9, 4.9, 2.0, "4 P + 6 Ga at 2.40–2.91 Å", -0.04], [-0.7, 1.4, 5.2, "4 P + 6 Ga at 2.56–3.17 Å", -0.08], [-0.6, 1.6, 4.5, "5 P + 5 Ga at 2.46–3.05 Å", -0.09], [-4.2, 1.5, 3.3, "4 P + 6 Ga at 2.47–3.02 Å", -0.11], [-4.5, -1.7, 0.3, "6 P + 5 Ga at 2.46–3.07 Å", -0.13], [2.0, -4.6, -1.1, "4 P + 6 Ga at 2.37–2.85 Å", -0.15], [-1.3, -4.6, -2.0, "4 P + 6 Ga at 2.35–2.82 Å", -0.16], [2.8, 1.8, 2.2, "4 P + 5 Ga at 2.35–2.88 Å", -0.19]]}, "structures_in_r²SCAN": {"about": "Of the main states. Atoms are given in Å from the guest, with z along the line, and at the core y normal to {111}. The crystal's nearest neighbours are 2.36 Å apart. An interstitial's clean site is the six nearest atoms of the clean cell. A Löwdin charge depends on its basis, and suits only a comparison of the two places.", "clean_core": {"period_ang": 7.71, "in_7.71_ang_of_line": {"rings_of_3_4_5_or_7_atoms": {"5": 3}, "atoms_without_their_four_usual_neighbours": {"P bonded to 3 Ga and 1 P": 2}}, "shortest_and_longest_bonds_ang": {"Ga–P": [2.31, 2.46], "P–P": [2.26, 2.26]}, "least_and_greatest_bond_angle_deg": [90, 126]}, "at_the_core": {"ang_from_the_core's_middle": 1.1, "side": "the extra half-plane's (compressed)", "clean_site's_Voronoi_volume_percent_over_the_crystal's": 2.1, "electron's_potential_energy_at_the_clean_site_over_the_far_atoms'_eV": -0.4, "nearest_atoms": "4 P + 5 Ga at 2.49–3.08 Å", "host_atoms_that_moved_over_0.3_bonds": 2, "Lowdin_charge_e": 0.77, "moment_added_to_the_cell_muB": 0.0, "charge_correction_eV": 0.07, "atoms": ["Li 0.00 0.00 0.00", "P -0.42 0.32 -2.43", "P -0.26 0.34 2.49", "Ga 1.71 1.30 1.72", "P 0.71 -2.67 0.05", "Ga -0.36 -1.96 -1.96", "P 2.78 0.49 -0.26", "Ga -0.35 -1.94 2.10", "Ga -2.33 1.28 -1.50", "Ga 1.67 1.25 -2.26", "Ga 2.92 -1.88 -0.13", "P -3.45 0.48 0.43", "Ga -2.34 1.29 2.39", "P 1.45 3.60 1.24", "Ga -3.60 -1.89 0.29", "P -2.56 -2.72 -1.68"]}, "in_the_perfect_crystal": {"nearest_atoms": "4 P + 6 Ga at 2.39–2.79 Å", "host_atoms_that_moved_over_0.3_bonds": 0, "Lowdin_charge_e": 0.77, "moment_added_to_the_cell_muB": 0.0, "charge_correction_eV": 0.07, "atoms": ["Li 0.00 0.00 0.00", "P -1.13 0.80 -1.95", "P 0.00 -2.40 0.00", "P 2.26 0.80 0.00", "P -1.13 0.80 1.96", "Ga -1.14 -1.61 -1.97", "Ga 1.14 1.61 -1.97", "Ga 2.28 -1.61 0.00", "Ga -1.14 -1.61 1.97", "Ga 1.14 1.61 1.97", "Ga -2.28 1.61 0.00"]}}, "run_times": ["r²SCAN relaxation of the host alone in the dipole's cell, with a search for lower electronic states, in our DFT code (576 atoms): 46 s on one H200.", "a search of a defect's sites and shapes, with the learned potential PET-MAD, 2 runs (576 atoms): 285 to 597 s each on 16 vCPUs (AMD EPYC).", "r²SCAN relaxation of the defect in the dipole's cell, with a search for lower electronic states, in our DFT code, 29 runs (577 atoms): 43 to 134 s each on one H100.", "relaxations with a learned potential, and not DFT, 14 runs (577 atoms): 4 to 35 s each on one shared H100.", "r²SCAN relaxation of the host after the guest has left, in the dipole's cell, with a search for lower electronic states, in our DFT code, 6 runs (576 atoms): 57 to 73 s each on one H100.", "HSE06 single point of the defect in the dipole's cell, with a search for lower electronic states, in our DFT code, 3 runs (577 atoms): 89 to 90 s each on one H100.", "HSE06 single point of the host alone in the dipole's cell, with a search for lower electronic states, in our DFT code (576 atoms): 86 s on one H100.", "r²SCAN relaxation of carriers that the clean core traps, in the dipole's cell, with a search for lower electronic states, in our DFT code, 2 runs (576 atoms): 45 to 58 s each on one H200.", "HSE06 single point of carriers that the clean core traps, in the dipole's cell, with a search for lower electronic states, in our DFT code (576 atoms): 82 s on one H200.", "dielectric-dependent r²SCAN hybrid single point of the defect in the dipole's cell, with a search for lower electronic states, in our DFT code (577 atoms): 121 s on one H100.", "dielectric-dependent r²SCAN hybrid single point of the host alone in the dipole's cell, with a search for lower electronic states, in our DFT code (576 atoms): 116 s on one H200.", "r²SCAN relaxation of the host alone in the perfect supercell, with a search for lower electronic states, in our DFT code (576 atoms): 35 s on one H200.", "r²SCAN relaxation of the defect in the perfect supercell, with a search for lower electronic states, in our DFT code, 9 runs (577 atoms): 43 to 89 s each on one H100.", "HSE06 single point of the defect in the perfect supercell, with a search for lower electronic states, in our DFT code, 2 runs (577 atoms): 93 to 94 s each on one H100.", "HSE06 single point of the host alone in the perfect supercell, with a search for lower electronic states, in our DFT code (576 atoms): 79 s on one H200.", "dielectric-dependent r²SCAN hybrid single point of the defect in the perfect supercell, with a search for lower electronic states, in our DFT code (577 atoms): 127 s on one H100.", "dielectric-dependent r²SCAN hybrid single point of the host alone in the perfect supercell, with a search for lower electronic states, in our DFT code (576 atoms): 112 s on one H200."]}